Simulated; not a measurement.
{"material": "Pt₅Ga₃ on β-Ga₂O₃(100)", "family": "contacts to zinc oxide and gallium oxide", "design": {"semiconductor": "beta-Ga2O3", "face": "(100)", "contact": "Pt5Ga3"}, "name": "Pt₅Ga₃ on β-Ga₂O₃(100)", "semiconductor": "beta-Ga2O3", "semiconductor_face": "(100)", "contact": "Pt5Ga3", "contact_structure": "relaxed from COD 1523253", "contact_space_group": "Cmmm", "spin": "none, so any magnetic order is left out", "terminating_element": null, "segregated_element": null, "method": "Periodic cells of alternating semiconductor and contact, each with two interfaces and its own orientation of the contact, which takes the strain. The learned potential PET-MAD chose each cell's endings and arrangement. The DFT code then relaxed all but the semiconductor's middle in r²SCAN (PAW, 480 eV). A barrier joins r²SCAN's Fermi level to the bulk's HSE06 band edges through the electrostatic potential in that middle. It and the interface energy are means of the cell's two interfaces. The interface energy is against the bulk semiconductor and the strained contact, whose strain energy is the learned potential's, at the chemical potentials given, which are in the middle of any range that is left free, and against the pure element for any added atoms. That with no reservoir has each cell at the potentials that favour it least, of those that the two crystals allow. A relaxation has settled once its forces are under 0.12 eV/Å and the next step promises under 0.03 eV, or once they are under 0.35 eV/Å and two steps have gained under 0.03 eV.", "check_against_measurements": {"summary": "This method failed its comparison with measurements on such contacts. Against published electron barriers of 28 contacts on ZnO and β-Ga₂O₃, it was 0.57 eV off (root mean square), and 0.28 eV too low on average. The difference between two contacts was 0.75 eV off, which is worse than the 0.25 eV of predicting none, as it makes barriers vary with the metal far more than measured ones do. Compounds and interface energies are unchecked. That comparison came before the search was made to favour stoichiometric faces, and a rerun of most of its cases was still worse than predicting none. The calculated gaps of ZnO and β-Ga₂O₃ are only 2.50 and 4.19 eV, against a measured 3.35 (as quoted in Allen's thesis, University of Canterbury, 2008) and 4.88 (as quoted by Mock et al., Physical Review B 96, 245205, 2017), so hole barriers are probably too low. So these values are this method's, and aren't known to be a real contact's.", "properties": {}}, "notes": ["every interface is clean and at 0 K; the search lets the outer 3 to 4 Å of each crystal mix, which for a reactive metal can take up most or all of the contact, as that may be only 11 Å thick", "the search is short and can miss the lowest arrangement, and the barriers have no image lowering or band bending", "the k-mesh is shifted to leave out the zone's centre, so states at a band's very edge aren't sampled; a negative barrier means that the Fermi level lies in the band, and its size is rough", "in choosing the cells, any more or less O than a stoichiometric face has was priced at whichever end of the semiconductor's range of chemical potentials favours it least"], "caution": "Some of these results are doubtful; see the notes after them.", "electron_barrier_eV": 0.53, "hole_barrier_eV": 3.65, "hse06_band_gap_eV": 4.19, "interface_energy_J_per_m2": 1.33, "interface_energy_with_no_reservoir_J_per_m2": 1.65, "values_are": "means over the cells", "cells_without_a_result": 0, "barrier_standard_error_eV": 0.14, "barrier_standard_error_is": "from the 0.27 eV by which such a contact's cells usually scatter", "chemical_potentials_against_the_elements_eV": {"Ga": -0.78, "O": -2.95, "Pt": -0.47}, "cells": [{"contact_face": "(111)", "contact_strains_percent": [-0.8, -4.0], "area_angstrom2": 70.6, "formula": "Ga88O96Pt34", "electron_barrier_eV": 0.29, "hole_barrier_eV": 3.9, "interface_energy_J_per_m2": 1.37, "k_mesh": [4, 4, 1], "largest_force_eV_per_angstrom": 0.099, "relaxation_settled": true, "thickest_mixed_layer_angstrom": 0.0, "contact_atoms": 58, "contact_atoms_over_3.6_angstrom_from_the_semiconductors": 40, "structure_from_the_learned_potential": {"lattice_angstrom": [[3.038, 5.808, 0.0], [-9.115, 5.808, 0.0], [-1.588, 4.561, 37.399]], "species": ["Pt", "Pt", "Pt", "Pt", "Ga", "Pt", "Ga", "Pt", "Pt", "Pt", "Ga", "Ga", "Pt", "Ga", "Ga", "Ga", "O", "O", "O", "O", "O", "O", "O", "Ga", "Ga", "O", "Ga", "Ga", "Ga", "Ga", "Ga", "O", "O", "O", "O", "O", "O", "O", "O", "Ga", "Ga", "Ga", "Ga", "Ga", "Ga", "Ga", "Ga", "O", "O", "O", "O", "O", "O", "O", "O", "O", "O", "O", "O", "O", "O", "O", "O", "Ga", "Ga", "Ga", "Ga", "Ga", "Ga", "Ga", "Ga", "O", "O", "O", "O", "O", "O", "O", "O", "Ga", "Ga", "Ga", "Ga", "Ga", "Ga", "Ga", "Ga", "O", "O", "O", "O", "O", "O", "O", "O", "O", "O", "O", "O", "O", "O", "O", "O", "Ga", "Ga", "Ga", "Ga", "Ga", "Ga", "Ga", "Ga", "O", "O", "O", "O", "O", "O", "O", "O", "Ga", "Ga", "Ga", "Ga", "Ga", "Ga", "Ga", "Ga", "O", "O", "O", "O", "O", "O", "O", "O", "O", "O", "O", "O", "O", "O", "O", "O", "Ga", "Ga", "Ga", "Ga", "Ga", "Ga", "Ga", "Ga", "O", "O", "O", "O", "O", "O", "O", "O", "Ga", "Ga", "Ga", "Ga", "Ga", "O", "Ga", "O", "Ga", "O", "O", "O", "O", "O", "O", "Ga", "Ga", "Ga", "Ga", "Pt", "Ga", "Pt", "Pt", "Pt", "Pt", "Ga", "Ga", "Pt", "Pt", "Pt", "Pt", "Pt", "Pt", "Ga", "Ga", "Pt", "Pt", "Ga", "Ga", "Ga", "Ga", "Pt", "Pt", "Pt", "Pt", "Pt", "Pt", "Pt", "Pt", "Ga", "Ga", "Pt", "Pt", "Ga", "Ga", "Ga", "Ga", "Pt", "Pt"], "cartesian_positions_angstrom": [[-3.339, 2.379, -15.775], [-5.704, 3.719, -15.479], [-1.091, 0.908, -15.254], [-7.885, 5.375, -14.973], [1.887, 4.397, -14.287], [-0.585, 5.704, -14.553], [-2.776, 7.151, -14.405], [-5.25, 8.6, -14.17], [-4.981, 5.94, -13.946], [-0.025, 2.935, -13.723], [-1.948, 4.468, -12.996], [-7.177, 7.234, -13.317], [-4.055, 3.305, -13.334], [-2.253, 1.562, -13.13], [-3.601, 10.062, -13.044], [0.092, 3.042, -11.182], [-7.392, 7.347, -11.222], [-1.745, 1.484, -11.2], [-4.431, 10.057, -11.099], [1.686, 4.195, -11.028], [-1.594, 4.314, -11.025], [-4.515, 7.494, -10.894], [-1.629, 7.421, -10.88], [-3.194, 2.923, -10.849], [-5.99, 8.734, -10.787], [-4.676, 4.222, -10.751], [-3.025, 8.667, -10.551], [-7.558, 5.858, -10.083], [1.528, 5.797, -10.1], [-1.529, 5.843, -9.944], [-4.574, 5.881, -9.954], [0.026, 0.08, -9.103], [0.013, 2.869, -9.156], [0.04, 5.812, -9.03], [-6.117, 5.914, -8.968], [-3.052, 5.866, -8.942], [-6.049, 8.738, -8.896], [-3.039, 2.875, -8.936], [-3.067, 8.731, -8.706], [-1.46, 2.903, -7.986], [1.469, 2.927, -7.96], [-4.505, 2.931, -7.786], [-4.613, 8.747, -7.719], [3.023, 5.781, -7.068], [0.021, 5.734, -7.053], [-6.092, 5.756, -7.02], [-3.013, 5.716, -7.013], [1.524, 4.53, -7.076], [-1.481, 4.5, -7.074], [-4.548, 4.549, -6.96], [-4.591, 10.39, -6.956], [-1.491, 1.351, -6.952], [-7.629, 7.184, -6.93], [-1.486, 7.122, -6.888], [-4.582, 7.13, -6.855], [-3.016, 5.955, -5.066], [0.02, 5.953, -5.083], [-6.096, 5.965, -5.056], [-0.018, 0.157, -5.074], [-3.038, 8.578, -4.931], [-3.038, 2.77, -4.931], [-6.076, 8.578, -4.931], [0.0, 2.77, -4.931], [-1.519, 7.369, -4.864], [-1.519, 1.561, -4.864], [-4.557, 7.369, -4.864], [-7.596, 7.369, -4.864], [-3.038, 4.38, -4.054], [0.0, 4.38, -4.054], [-6.076, 4.38, -4.054], [-6.076, 10.188, -4.054], [-1.519, 4.423, -3.02], [1.519, 4.423, -3.02], [-4.557, 4.423, -3.02], [-4.557, 10.231, -3.02], [-1.519, 7.234, -2.931], [-1.519, 1.426, -2.931], [-4.557, 7.234, -2.931], [-7.596, 7.234, -2.931], [0.0, 7.276, -1.897], [0.0, 1.469, -1.897], [-3.038, 7.276, -1.897], [-6.076, 7.276, -1.897], [-1.519, 4.288, -1.087], [1.519, 4.288, -1.087], [-4.557, 4.288, -1.087], [-4.557, 10.096, -1.087], [0.0, 3.079, -1.02], [-6.076, 8.886, -1.02], [-3.038, 3.079, -1.02], [-3.038, 8.886, -1.02], [0.0, 5.69, -0.913], [-6.076, 11.498, -0.913], [-3.038, 5.69, -0.913], [-6.076, 5.69, -0.913], [-1.519, 4.504, 0.913], [1.519, 4.504, 0.913], [-4.557, 4.504, 0.913], [-4.557, 10.312, 0.913], [-1.519, 7.116, 1.02], [-1.519, 1.308, 1.02], [-4.557, 7.116, 1.02], [-7.596, 7.116, 1.02], [0.0, 5.907, 1.087], [0.0, 0.099, 1.087], [-3.038, 5.907, 1.087], [-6.076, 5.907, 1.087], [-1.519, 2.918, 1.897], [1.519, 2.918, 1.897], [-4.557, 2.918, 1.897], [-4.557, 8.726, 1.897], [0.0, 2.961, 2.931], [-6.076, 8.769, 2.931], [-3.038, 2.961, 2.931], [-3.038, 8.769, 2.931], [0.0, 5.772, 3.02], [-6.076, 11.58, 3.02], [-3.038, 5.772, 3.02], [-6.076, 5.772, 3.02], [1.519, 5.814, 4.054], [-7.596, 5.814, 4.054], [-1.519, 5.814, 4.054], [-4.557, 5.814, 4.054], [0.0, 2.826, 4.864], [-6.076, 8.634, 4.864], [-3.038, 2.826, 4.864], [-3.038, 8.634, 4.864], [-7.596, 7.424, 4.931], [-4.557, 7.424, 4.931], [-1.519, 1.616, 4.931], [-1.519, 7.424, 4.931], [1.496, 4.24, 5.068], [-4.537, 10.038, 5.059], [-1.537, 4.242, 5.084], [-4.539, 4.23, 5.075], [-6.05, 8.871, 6.857], [-0.03, 3.072, 6.89], [-3.006, 8.819, 6.932], [-3.064, 3.033, 6.95], [-6.043, 5.614, 6.962], [-6.084, 11.452, 6.961], [-3.043, 5.666, 7.075], [-0.036, 5.69, 7.08], [1.496, 4.477, 7.015], [-4.542, 10.247, 7.021], [-1.542, 4.461, 7.052], [-4.542, 4.415, 7.065], [-6.02, 7.257, 7.727], [-0.049, 1.456, 7.783], [-2.987, 7.268, 7.961], [-0.057, 7.291, 7.985], [-7.569, 7.266, 8.711], [-4.582, 7.264, 8.902], [-1.514, 1.507, 8.934], [1.539, 4.328, 8.948], [-4.522, 10.092, 8.972], [-1.562, 4.374, 9.027], [-4.577, 4.309, 9.096], [-1.53, 7.326, 9.153], [0.009, 4.349, 9.938], [-6.058, 10.126, 9.971], [-6.109, 4.334, 10.073], [-3.047, 4.402, 10.102], [-7.612, 7.34, 10.554], [-8.995, 5.976, 10.783], [-4.638, 7.269, 10.797], [0.106, 2.775, 10.884], [-1.373, 1.473, 10.843], [-6.118, 8.504, 10.897], [-3.199, 6.0, 11.034], [0.068, 5.884, 11.009], [-6.199, 5.94, 11.093], [-2.823, 2.897, 11.194], [-3.222, 8.653, 11.211], [-1.617, 7.171, 11.18], [0.403, 5.709, 12.966], [-6.964, 5.889, 13.028], [-2.304, 2.81, 13.13], [-0.533, 1.032, 13.314], [-3.428, 8.764, 13.318], [-1.474, 7.263, 13.732], [-5.605, 10.058, 13.957], [-5.349, 7.384, 14.138], [-0.933, 4.48, 14.53], [1.296, 3.091, 14.434], [-3.374, 5.786, 14.311], [-5.739, 4.814, 14.997], [-3.434, 3.449, 15.297], [-7.904, 6.51, 15.406], [-1.152, 2.008, 15.745], [1.752, 5.095, 16.094], [-2.878, 8.109, 16.084], [-0.367, 6.816, 16.303], [-4.864, 9.767, 16.391], [-2.439, 5.456, 16.904], [-6.925, 8.337, 17.068], [-0.207, 4.009, 17.083], [-4.869, 6.787, 16.683], [0.012, 1.089, 17.827], [-4.535, 3.941, 17.649], [-2.132, 2.887, 18.222], [-6.69, 5.722, 17.956], [-1.539, 7.374, 18.703], [-6.1, 10.266, 18.725], [0.726, 5.927, 18.697], [-3.78, 8.85, 18.71], [0.518, 3.255, 19.454], [-3.992, 6.062, 19.12], [-1.593, 5.011, 19.743], [-6.13, 7.851, 19.564], [-3.643, 3.502, 20.47], [-8.348, 6.431, 20.342], [-1.294, 2.163, 20.704], [-5.895, 4.953, 20.301], [1.777, 4.994, 21.031], [-2.682, 7.947, 21.108], [-0.237, 6.637, 21.32], [-4.785, 9.683, 21.335]]}, "structure_relaxed_in_r2scan": {"lattice_angstrom": [[3.038, 5.808, 0.0], [-9.115, 5.808, 0.0], [-1.584, 4.518, 37.451]], "species": ["Pt", "Pt", "Pt", "Pt", "Ga", "Pt", "Ga", "Pt", "Pt", "Pt", "Ga", "Ga", "Pt", "Ga", "Ga", "Ga", "O", "O", "O", "O", "O", "O", "O", "Ga", "Ga", "O", "Ga", "Ga", "Ga", "Ga", "Ga", "O", "O", "O", "O", "O", "O", "O", "O", "Ga", "Ga", "Ga", "Ga", "Ga", "Ga", "Ga", "Ga", "O", "O", "O", "O", "O", "O", "O", "O", "O", "O", "O", "O", "O", "O", "O", "O", "Ga", "Ga", "Ga", "Ga", "Ga", "Ga", "Ga", "Ga", "O", "O", "O", "O", "O", "O", "O", "O", "Ga", "Ga", "Ga", "Ga", "Ga", "Ga", "Ga", "Ga", "O", "O", "O", "O", "O", "O", "O", "O", "O", "O", "O", "O", "O", "O", "O", "O", "Ga", "Ga", "Ga", "Ga", "Ga", "Ga", "Ga", "Ga", "O", "O", "O", "O", "O", "O", "O", "O", "Ga", "Ga", "Ga", "Ga", "Ga", "Ga", "Ga", "Ga", "O", "O", "O", "O", "O", "O", "O", "O", "O", "O", "O", "O", "O", "O", "O", "O", "Ga", "Ga", "Ga", "Ga", "Ga", "Ga", "Ga", "Ga", "O", "O", "O", "O", "O", "O", "O", "O", "Ga", "Ga", "Ga", "Ga", "Ga", "O", "Ga", "O", "Ga", "O", "O", "O", "O", "O", "O", "Ga", "Ga", "Ga", "Ga", "Pt", "Ga", "Pt", "Pt", "Pt", "Pt", "Ga", "Ga", "Pt", "Pt", "Pt", "Pt", "Pt", "Pt", "Ga", "Ga", "Pt", "Pt", "Ga", "Ga", "Ga", "Ga", "Pt", "Pt", "Pt", "Pt", "Pt", "Pt", "Pt", "Pt", "Ga", "Ga", "Pt", "Pt", "Ga", "Ga", "Ga", "Ga", "Pt", "Pt"], "cartesian_positions_angstrom": [[-3.361, 2.368, -15.832], [-5.703, 3.677, -15.419], [-1.096, 0.942, -15.34], [-7.911, 5.361, -15.078], [1.888, 4.397, -14.385], [-0.549, 5.719, -14.556], [-2.782, 7.106, -14.426], [-5.202, 8.593, -14.206], [-4.973, 5.917, -13.925], [0.027, 2.886, -13.712], [-1.85, 4.471, -12.962], [-7.122, 7.218, -13.357], [-3.937, 3.329, -13.377], [-2.195, 1.556, -13.14], [-3.653, 10.124, -13.071], [0.134, 3.024, -11.197], [-7.399, 7.364, -11.155], [-1.77, 1.463, -11.186], [-4.456, 10.06, -11.082], [1.694, 4.194, -10.975], [-1.55, 4.32, -10.988], [-4.528, 7.507, -10.828], [-1.653, 7.431, -10.847], [-3.219, 2.931, -10.892], [-5.999, 8.731, -10.742], [-4.698, 4.222, -10.696], [-3.038, 8.68, -10.537], [-7.564, 5.859, -10.059], [1.521, 5.802, -10.076], [-1.529, 5.853, -9.934], [-4.58, 5.88, -9.939], [0.02, 0.071, -9.054], [0.017, 2.866, -9.103], [0.035, 5.821, -8.986], [-6.124, 5.904, -8.928], [-3.053, 5.859, -8.914], [-6.052, 8.749, -8.843], [-3.038, 2.879, -8.933], [-3.072, 8.736, -8.68], [-1.469, 2.91, -7.986], [1.463, 2.934, -7.932], [-4.5, 2.935, -7.8], [-4.609, 8.751, -7.698], [3.022, 5.781, -7.063], [0.015, 5.735, -7.046], [-6.09, 5.746, -7.011], [-3.016, 5.711, -7.009], [1.52, 4.532, -7.017], [-1.488, 4.496, -7.028], [-4.548, 4.538, -6.92], [-4.592, 10.386, -6.902], [-1.496, 1.356, -6.916], [-7.627, 7.182, -6.888], [-1.489, 7.129, -6.862], [-4.582, 7.128, -6.824], [-3.016, 5.963, -5.038], [0.014, 5.962, -5.05], [-6.092, 5.971, -5.027], [-0.02, 0.166, -5.04], [-3.038, 8.578, -4.931], [-3.038, 2.77, -4.931], [-6.076, 8.578, -4.931], [0.0, 2.77, -4.931], [-1.519, 7.369, -4.864], [-1.519, 1.561, -4.864], [-4.557, 7.369, -4.864], [-7.596, 7.369, -4.864], [-3.038, 4.38, -4.054], [0.0, 4.38, -4.054], [-6.076, 4.38, -4.054], [-6.076, 10.188, -4.054], [-1.519, 4.423, -3.02], [1.519, 4.423, -3.02], [-4.557, 4.423, -3.02], [-4.557, 10.231, -3.02], [-1.519, 7.234, -2.931], [-1.519, 1.426, -2.931], [-4.557, 7.234, -2.931], [-7.596, 7.234, -2.931], [0.0, 7.276, -1.897], [0.0, 1.469, -1.897], [-3.038, 7.276, -1.897], [-6.076, 7.276, -1.897], [-1.519, 4.288, -1.087], [1.519, 4.288, -1.087], [-4.557, 4.288, -1.087], [-4.557, 10.096, -1.087], [0.0, 3.079, -1.02], [-6.076, 8.886, -1.02], [-3.038, 3.079, -1.02], [-3.038, 8.886, -1.02], [0.0, 5.69, -0.913], [-6.076, 11.498, -0.913], [-3.038, 5.69, -0.913], [-6.076, 5.69, -0.913], [-1.519, 4.504, 0.913], [1.519, 4.504, 0.913], [-4.557, 4.504, 0.913], [-4.557, 10.312, 0.913], [-1.519, 7.116, 1.02], [-1.519, 1.308, 1.02], [-4.557, 7.116, 1.02], [-7.596, 7.116, 1.02], [0.0, 5.907, 1.087], [0.0, 0.099, 1.087], [-3.038, 5.907, 1.087], [-6.076, 5.907, 1.087], [-1.519, 2.918, 1.897], [1.519, 2.918, 1.897], [-4.557, 2.918, 1.897], [-4.557, 8.726, 1.897], [0.0, 2.961, 2.931], [-6.076, 8.769, 2.931], [-3.038, 2.961, 2.931], [-3.038, 8.769, 2.931], [0.0, 5.772, 3.02], [-6.076, 11.58, 3.02], [-3.038, 5.772, 3.02], [-6.076, 5.772, 3.02], [1.519, 5.814, 4.054], [-7.596, 5.814, 4.054], [-1.519, 5.814, 4.054], [-4.557, 5.814, 4.054], [0.0, 2.826, 4.864], [-6.076, 8.634, 4.864], [-3.038, 2.826, 4.864], [-3.038, 8.634, 4.864], [-7.596, 7.424, 4.931], [-4.557, 7.424, 4.931], [-1.519, 1.616, 4.931], [-1.519, 7.424, 4.931], [1.497, 4.232, 5.038], [-4.541, 10.031, 5.026], [-1.532, 4.232, 5.05], [-4.538, 4.221, 5.04], [-6.052, 8.876, 6.824], [-0.028, 3.067, 6.862], [-3.007, 8.821, 6.888], [-3.06, 3.032, 6.915], [-6.041, 5.618, 6.902], [-6.084, 11.466, 6.918], [-3.038, 5.665, 7.016], [-0.03, 5.7, 7.027], [1.498, 4.484, 7.009], [-4.543, 10.258, 7.01], [-1.533, 4.461, 7.044], [-4.54, 4.415, 7.062], [-6.024, 7.253, 7.698], [-0.056, 1.453, 7.799], [-2.982, 7.262, 7.932], [-0.049, 7.286, 7.985], [-7.561, 7.268, 8.68], [-4.582, 7.256, 8.843], [-1.518, 1.511, 8.931], [1.537, 4.339, 8.914], [-4.511, 10.104, 8.928], [-1.552, 4.377, 8.984], [-4.574, 4.319, 9.053], [-1.535, 7.331, 9.102], [0.012, 4.347, 9.932], [-6.053, 10.129, 9.943], [-6.106, 4.339, 10.053], [-3.037, 4.397, 10.074], [-7.596, 7.327, 10.537], [-8.974, 5.978, 10.704], [-4.633, 7.278, 10.743], [0.136, 2.77, 10.847], [-1.339, 1.465, 10.89], [-6.105, 8.499, 10.827], [-3.214, 6.004, 10.974], [0.033, 5.881, 10.984], [-6.176, 5.945, 11.083], [-2.776, 2.933, 11.188], [-3.232, 8.643, 11.147], [-1.656, 7.176, 11.197], [0.33, 5.732, 12.954], [-6.94, 5.863, 13.067], [-2.354, 2.843, 13.144], [-0.623, 1.059, 13.372], [-3.499, 8.798, 13.354], [-1.538, 7.327, 13.708], [-5.647, 10.096, 13.919], [-5.414, 7.42, 14.196], [-0.961, 4.491, 14.555], [1.276, 3.107, 14.432], [-3.384, 5.802, 14.389], [-5.728, 4.847, 15.09], [-3.44, 3.444, 15.361], [-7.942, 6.527, 15.394], [-1.16, 2.037, 15.828], [1.751, 5.073, 16.096], [-2.885, 8.123, 16.103], [-0.385, 6.825, 16.294], [-4.892, 9.794, 16.364], [-2.423, 5.458, 16.934], [-6.949, 8.306, 17.12], [-0.212, 4.036, 17.136], [-4.859, 6.831, 16.747], [0.028, 1.049, 17.827], [-4.529, 3.914, 17.674], [-2.117, 2.908, 18.311], [-6.672, 5.673, 17.948], [-1.532, 7.354, 18.725], [-6.089, 10.252, 18.725], [0.736, 5.92, 18.711], [-3.781, 8.815, 18.761], [0.547, 3.254, 19.506], [-4.004, 6.017, 19.127], [-1.594, 5.002, 19.786], [-6.142, 7.855, 19.613], [-3.693, 3.466, 20.51], [-8.306, 6.421, 20.316], [-1.272, 2.09, 20.694], [-5.905, 4.894, 20.322], [1.809, 4.933, 21.085], [-2.687, 7.897, 21.154], [-0.207, 6.606, 21.352], [-4.832, 9.664, 21.36]]}}, {"contact_face": "(111)", "contact_strains_percent": [-0.8, -4.0], "area_angstrom2": 70.6, "formula": "Ga88O96Pt34", "electron_barrier_eV": 0.54, "hole_barrier_eV": 3.64, "interface_energy_J_per_m2": 1.37, "k_mesh": [4, 4, 1], "largest_force_eV_per_angstrom": 0.117, "relaxation_settled": true, "thickest_mixed_layer_angstrom": 0.0, "contact_atoms": 58, "contact_atoms_over_3.6_angstrom_from_the_semiconductors": 40, "structure_from_the_learned_potential": {"lattice_angstrom": [[3.038, 5.808, 0.0], [-9.115, 5.808, 0.0], [-1.486, 4.109, 37.402]], "species": ["Pt", "Pt", "Pt", "Pt", "Ga", "Ga", "Pt", "Pt", "Pt", "Pt", "Ga", "Pt", "Ga", "Ga", "Ga", "Ga", "O", "O", "O", "O", "O", "O", "Ga", "O", "O", "Ga", "Ga", "Ga", "Ga", "Ga", "Ga", "O", "O", "O", "O", "O", "O", "O", "O", "Ga", "Ga", "Ga", "Ga", "Ga", "Ga", "Ga", "Ga", "O", "O", "O", "O", "O", "O", "O", "O", "O", "O", "O", "O", "O", "O", "O", "O", "Ga", "Ga", "Ga", "Ga", "Ga", "Ga", "Ga", "Ga", "O", "O", "O", "O", "O", "O", "O", "O", "Ga", "Ga", "Ga", "Ga", "Ga", "Ga", "Ga", "Ga", "O", "O", "O", "O", "O", "O", "O", "O", "O", "O", "O", "O", "O", "O", "O", "O", "Ga", "Ga", "Ga", "Ga", "Ga", "Ga", "Ga", "Ga", "O", "O", "O", "O", "O", "O", "O", "O", "Ga", "Ga", "Ga", "Ga", "Ga", "Ga", "Ga", "Ga", "O", "O", "O", "O", "O", "O", "O", "O", "O", "O", "O", "O", "O", "O", "O", "O", "Ga", "Ga", "Ga", "Ga", "Ga", "Ga", "Ga", "Ga", "O", "O", "O", "O", "O", "O", "O", "O", "Ga", "Ga", "Ga", "Ga", "Ga", "O", "Ga", "O", "O", "Ga", "O", "O", "O", "O", "O", "Ga", "Ga", "Ga", "Ga", "Pt", "Ga", "Pt", "Pt", "Pt", "Pt", "Ga", "Ga", "Pt", "Pt", "Pt", "Pt", "Pt", "Pt", "Ga", "Ga", "Pt", "Pt", "Ga", "Ga", "Ga", "Ga", "Pt", "Pt", "Pt", "Pt", "Pt", "Pt", "Pt", "Pt", "Ga", "Ga", "Pt", "Pt", "Ga", "Ga", "Ga", "Ga", "Pt", "Pt"], "cartesian_positions_angstrom": [[-2.675, 9.273, -15.743], [-3.338, 2.201, -15.376], [-4.943, 10.735, -15.31], [1.862, 6.296, -15.072], [-7.914, 7.266, -14.347], [-3.246, 4.566, -14.415], [-5.476, 5.95, -14.55], [-0.77, 3.051, -14.167], [-1.032, 5.732, -13.944], [-6.029, 8.752, -13.722], [1.139, 4.442, -13.327], [-2.07, 8.318, -13.308], [-3.825, 10.099, -13.133], [-2.344, 1.525, -13.044], [-4.164, 7.182, -12.974], [-6.178, 8.624, -11.186], [-4.312, 10.191, -11.184], [-1.634, 1.605, -11.114], [1.331, 4.315, -11.193], [-7.759, 7.466, -11.052], [-4.486, 7.35, -11.023], [-1.558, 4.166, -10.873], [-2.897, 8.756, -10.843], [-1.393, 7.448, -10.837], [-4.448, 4.245, -10.851], [-0.075, 2.93, -10.792], [-3.052, 2.995, -10.559], [-7.595, 5.879, -10.099], [1.493, 5.808, -10.072], [-1.497, 5.806, -9.984], [-4.542, 5.828, -9.929], [-6.082, 8.757, -9.156], [-0.014, 0.023, -9.097], [-6.112, 5.931, -9.019], [0.036, 5.818, -8.98], [-3.006, 5.875, -8.952], [-3.035, 8.73, -8.938], [-0.022, 2.875, -8.898], [-3.017, 2.871, -8.719], [-4.612, 8.738, -7.976], [-7.536, 8.72, -7.963], [-4.611, 2.927, -7.783], [-1.469, 2.932, -7.735], [-6.067, 11.544, -7.064], [-6.102, 5.77, -7.051], [0.032, 5.727, -7.023], [-3.043, 5.759, -7.015], [-4.574, 10.338, -7.079], [1.554, 4.504, -7.051], [-4.585, 4.573, -7.009], [-1.497, 4.556, -6.939], [-4.585, 7.185, -6.942], [-7.59, 7.162, -6.946], [-1.53, 7.138, -6.868], [-1.488, 1.304, -6.876], [-3.062, 5.964, -5.063], [0.018, 5.959, -5.065], [-6.088, 5.96, -5.08], [0.023, 0.146, -5.081], [-3.038, 8.578, -4.931], [-3.038, 2.77, -4.931], [-6.076, 8.578, -4.931], [0.0, 2.77, -4.931], [-1.519, 7.369, -4.864], [-1.519, 1.561, -4.864], [-4.557, 7.369, -4.864], [-7.596, 7.369, -4.864], [-3.038, 4.38, -4.054], [0.0, 4.38, -4.054], [-6.076, 4.38, -4.054], [-6.076, 10.188, -4.054], [-1.519, 4.423, -3.02], [1.519, 4.423, -3.02], [-4.557, 4.423, -3.02], [-4.557, 10.231, -3.02], [-1.519, 7.234, -2.931], [-1.519, 1.426, -2.931], [-4.557, 7.234, -2.931], [-7.596, 7.234, -2.931], [0.0, 7.276, -1.897], [0.0, 1.469, -1.897], [-3.038, 7.276, -1.897], [-6.076, 7.276, -1.897], [-1.519, 4.288, -1.087], [1.519, 4.288, -1.087], [-4.557, 4.288, -1.087], [-4.557, 10.096, -1.087], [0.0, 3.079, -1.02], [-6.076, 8.886, -1.02], [-3.038, 3.079, -1.02], [-3.038, 8.886, -1.02], [0.0, 5.69, -0.913], [-6.076, 11.498, -0.913], [-3.038, 5.69, -0.913], [-6.076, 5.69, -0.913], [-1.519, 4.504, 0.913], [1.519, 4.504, 0.913], [-4.557, 4.504, 0.913], [-4.557, 10.312, 0.913], [-1.519, 7.116, 1.02], [-1.519, 1.308, 1.02], [-4.557, 7.116, 1.02], [-7.596, 7.116, 1.02], [0.0, 5.907, 1.087], [0.0, 0.099, 1.087], [-3.038, 5.907, 1.087], [-6.076, 5.907, 1.087], [-1.519, 2.918, 1.897], [1.519, 2.918, 1.897], [-4.557, 2.918, 1.897], [-4.557, 8.726, 1.897], [0.0, 2.961, 2.931], [-6.076, 8.769, 2.931], [-3.038, 2.961, 2.931], [-3.038, 8.769, 2.931], [0.0, 5.772, 3.02], [-6.076, 11.58, 3.02], [-3.038, 5.772, 3.02], [-6.076, 5.772, 3.02], [1.519, 5.814, 4.054], [-7.596, 5.814, 4.054], [-1.519, 5.814, 4.054], [-4.557, 5.814, 4.054], [0.0, 2.826, 4.864], [-6.076, 8.634, 4.864], [-3.038, 2.826, 4.864], [-3.038, 8.634, 4.864], [-7.596, 7.424, 4.931], [-4.557, 7.424, 4.931], [-1.519, 1.616, 4.931], [-1.519, 7.424, 4.931], [1.496, 4.241, 5.081], [-4.575, 10.043, 5.064], [-1.506, 4.233, 5.079], [-4.533, 4.23, 5.062], [-6.108, 8.892, 6.875], [-3.026, 8.864, 6.867], [-3.008, 3.006, 6.942], [-0.005, 3.033, 6.947], [-6.099, 5.637, 6.941], [-3.009, 5.622, 7.009], [-6.113, 11.5, 7.05], [0.018, 5.662, 7.084], [-4.552, 4.437, 7.013], [-4.592, 10.277, 7.021], [-1.494, 4.424, 7.052], [1.509, 4.459, 7.066], [-6.127, 7.264, 7.733], [-2.981, 7.268, 7.784], [-0.059, 1.474, 7.964], [0.056, 7.264, 7.978], [-4.578, 7.317, 8.712], [-7.574, 7.319, 8.896], [-1.52, 7.269, 8.94], [-4.584, 4.318, 8.948], [-4.597, 10.187, 8.976], [-1.482, 4.26, 9.023], [1.537, 4.364, 9.102], [-1.513, 1.437, 9.158], [-3.052, 4.366, 9.934], [-6.098, 4.392, 9.972], [-6.047, 10.193, 10.079], [0.001, 4.319, 10.103], [-4.543, 7.199, 10.553], [-3.163, 8.556, 10.813], [-7.518, 7.269, 10.789], [-3.146, 5.949, 10.853], [-6.038, 6.028, 10.865], [-1.668, 7.255, 10.847], [-3.115, 2.844, 11.032], [0.163, 2.728, 11.054], [-5.956, 8.586, 11.113], [-0.238, 5.817, 11.189], [-8.923, 5.879, 11.2], [-1.425, 1.574, 11.184], [-3.449, 3.001, 12.985], [-5.19, 8.627, 13.035], [-0.736, 5.899, 13.132], [-2.511, 7.66, 13.327], [-8.716, 5.763, 13.31], [-1.557, 1.452, 13.726], [-6.541, 4.458, 13.947], [-6.795, 7.128, 14.165], [-2.126, 4.237, 14.561], [-4.336, 5.645, 14.42], [0.343, 2.925, 14.322], [-6.402, 9.71, 14.994], [0.399, 5.258, 15.282], [-4.235, 8.018, 15.421], [-1.862, 6.715, 15.769], [-4.779, 3.647, 16.089], [-0.178, 0.604, 16.08], [-2.654, 1.922, 16.286], [-7.275, 4.776, 16.369], [-0.571, 3.27, 16.924], [-5.227, 6.216, 17.103], [-2.842, 4.726, 17.111], [-7.32, 7.723, 16.72], [-3.066, 7.629, 17.817], [1.499, 4.776, 17.653], [-0.907, 5.81, 18.249], [-5.511, 8.869, 17.91], [-3.772, 2.776, 18.698], [-8.35, 5.71, 18.718], [-1.503, 1.346, 18.68], [-6.064, 4.24, 18.692], [-3.597, 5.433, 19.493], [0.948, 2.659, 19.18], [-1.464, 3.711, 19.748], [-6.02, 6.664, 19.588], [0.657, 5.217, 20.464], [-3.864, 8.082, 20.293], [-1.768, 6.578, 20.666], [-6.226, 9.571, 20.308], [-4.844, 3.706, 21.032], [-0.33, 0.773, 21.099], [-2.82, 2.051, 21.32], [-7.305, 4.841, 21.315]]}, "structure_relaxed_in_r2scan": {"lattice_angstrom": [[3.038, 5.808, 0.0], [-9.115, 5.808, 0.0], [-1.477, 4.135, 37.455]], "species": ["Pt", "Pt", "Pt", "Pt", "Ga", "Ga", "Pt", "Pt", "Pt", "Pt", "Ga", "Pt", "Ga", "Ga", "Ga", "Ga", "O", "O", "O", "O", "O", "O", "Ga", "O", "O", "Ga", "Ga", "Ga", "Ga", "Ga", "Ga", "O", "O", "O", "O", "O", "O", "O", "O", "Ga", "Ga", "Ga", "Ga", "Ga", "Ga", "Ga", "Ga", "O", "O", "O", "O", "O", "O", "O", "O", "O", "O", "O", "O", "O", "O", "O", "O", "Ga", "Ga", "Ga", "Ga", "Ga", "Ga", "Ga", "Ga", "O", "O", "O", "O", "O", "O", "O", "O", "Ga", "Ga", "Ga", "Ga", "Ga", "Ga", "Ga", "Ga", "O", "O", "O", "O", "O", "O", "O", "O", "O", "O", "O", "O", "O", "O", "O", "O", "Ga", "Ga", "Ga", "Ga", "Ga", "Ga", "Ga", "Ga", "O", "O", "O", "O", "O", "O", "O", "O", "Ga", "Ga", "Ga", "Ga", "Ga", "Ga", "Ga", "Ga", "O", "O", "O", "O", "O", "O", "O", "O", "O", "O", "O", "O", "O", "O", "O", "O", "Ga", "Ga", "Ga", "Ga", "Ga", "Ga", "Ga", "Ga", "O", "O", "O", "O", "O", "O", "O", "O", "Ga", "Ga", "Ga", "Ga", "Ga", "O", "Ga", "O", "O", "Ga", "O", "O", "O", "O", "O", "Ga", "Ga", "Ga", "Ga", "Pt", "Ga", "Pt", "Pt", "Pt", "Pt", "Ga", "Ga", "Pt", "Pt", "Pt", "Pt", "Pt", "Pt", "Ga", "Ga", "Pt", "Pt", "Ga", "Ga", "Ga", "Ga", "Pt", "Pt", "Pt", "Pt", "Pt", "Pt", "Pt", "Pt", "Ga", "Ga", "Pt", "Pt", "Ga", "Ga", "Ga", "Ga", "Pt", "Pt"], "cartesian_positions_angstrom": [[-2.673, 9.315, -15.838], [-3.38, 2.189, -15.402], [-4.951, 10.721, -15.376], [1.881, 6.332, -15.133], [-7.933, 7.277, -14.41], [-3.281, 4.573, -14.431], [-5.518, 5.969, -14.565], [-0.856, 3.089, -14.218], [-1.093, 5.766, -13.912], [-6.09, 8.805, -13.711], [1.063, 4.468, -13.397], [-2.134, 8.354, -13.378], [-3.872, 10.128, -13.149], [-2.356, 1.512, -13.083], [-4.214, 7.207, -12.973], [-6.22, 8.641, -11.212], [-4.28, 10.214, -11.177], [-1.611, 1.608, -11.095], [1.339, 4.29, -11.111], [-7.772, 7.468, -10.992], [-4.516, 7.349, -11.003], [-1.544, 4.156, -10.798], [-2.858, 8.741, -10.899], [-1.372, 7.446, -10.73], [-4.418, 4.237, -10.814], [-0.067, 2.937, -10.742], [-3.036, 2.979, -10.541], [-7.587, 5.871, -10.076], [1.496, 5.814, -10.056], [-1.493, 5.802, -9.949], [-4.541, 5.83, -9.934], [-6.083, 8.756, -9.093], [-0.011, 0.02, -9.051], [-6.102, 5.915, -8.978], [0.047, 5.811, -8.93], [-3.014, 5.868, -8.912], [-3.039, 8.74, -8.933], [-0.019, 2.871, -8.835], [-3.005, 2.885, -8.68], [-4.601, 8.738, -7.975], [-7.53, 8.726, -7.933], [-4.617, 2.928, -7.802], [-1.47, 2.94, -7.707], [-6.063, 11.536, -7.067], [-6.096, 5.757, -7.047], [0.034, 5.727, -7.014], [-3.046, 5.753, -7.009], [-4.57, 10.328, -7.025], [1.556, 4.5, -6.98], [-4.583, 4.554, -6.951], [-1.496, 4.556, -6.875], [-4.578, 7.184, -6.897], [-7.586, 7.157, -6.896], [-1.533, 7.145, -6.839], [-1.487, 1.306, -6.835], [-3.059, 5.972, -5.026], [0.015, 5.97, -5.026], [-6.085, 5.968, -5.042], [0.023, 0.154, -5.042], [-3.038, 8.578, -4.931], [-3.038, 2.77, -4.931], [-6.076, 8.578, -4.931], [0.0, 2.77, -4.931], [-1.519, 7.369, -4.864], [-1.519, 1.561, -4.864], [-4.557, 7.369, -4.864], [-7.596, 7.369, -4.864], [-3.038, 4.38, -4.054], [0.0, 4.38, -4.054], [-6.076, 4.38, -4.054], [-6.076, 10.188, -4.054], [-1.519, 4.423, -3.02], [1.519, 4.423, -3.02], [-4.557, 4.423, -3.02], [-4.557, 10.231, -3.02], [-1.519, 7.234, -2.931], [-1.519, 1.426, -2.931], [-4.557, 7.234, -2.931], [-7.596, 7.234, -2.931], [0.0, 7.276, -1.897], [0.0, 1.469, -1.897], [-3.038, 7.276, -1.897], [-6.076, 7.276, -1.897], [-1.519, 4.288, -1.087], [1.519, 4.288, -1.087], [-4.557, 4.288, -1.087], [-4.557, 10.096, -1.087], [0.0, 3.079, -1.02], [-6.076, 8.886, -1.02], [-3.038, 3.079, -1.02], [-3.038, 8.886, -1.02], [0.0, 5.69, -0.913], [-6.076, 11.498, -0.913], [-3.038, 5.69, -0.913], [-6.076, 5.69, -0.913], [-1.519, 4.504, 0.913], [1.519, 4.504, 0.913], [-4.557, 4.504, 0.913], [-4.557, 10.312, 0.913], [-1.519, 7.116, 1.02], [-1.519, 1.308, 1.02], [-4.557, 7.116, 1.02], [-7.596, 7.116, 1.02], [0.0, 5.907, 1.087], [0.0, 0.099, 1.087], [-3.038, 5.907, 1.087], [-6.076, 5.907, 1.087], [-1.519, 2.918, 1.897], [1.519, 2.918, 1.897], [-4.557, 2.918, 1.897], [-4.557, 8.726, 1.897], [0.0, 2.961, 2.931], [-6.076, 8.769, 2.931], [-3.038, 2.961, 2.931], [-3.038, 8.769, 2.931], [0.0, 5.772, 3.02], [-6.076, 11.58, 3.02], [-3.038, 5.772, 3.02], [-6.076, 5.772, 3.02], [1.519, 5.814, 4.054], [-7.596, 5.814, 4.054], [-1.519, 5.814, 4.054], [-4.557, 5.814, 4.054], [0.0, 2.826, 4.864], [-6.076, 8.634, 4.864], [-3.038, 2.826, 4.864], [-3.038, 8.634, 4.864], [-7.596, 7.424, 4.931], [-4.557, 7.424, 4.931], [-1.519, 1.616, 4.931], [-1.519, 7.424, 4.931], [1.496, 4.232, 5.041], [-4.573, 10.032, 5.024], [-1.51, 4.226, 5.041], [-4.536, 4.222, 5.025], [-6.108, 8.888, 6.835], [-3.024, 8.858, 6.838], [-3.016, 3.009, 6.896], [-0.008, 3.036, 6.896], [-6.099, 5.638, 6.873], [-3.011, 5.639, 6.948], [-6.113, 11.502, 6.978], [0.014, 5.672, 7.023], [-4.549, 4.441, 7.007], [-4.591, 10.275, 7.012], [-1.499, 4.436, 7.046], [1.507, 4.465, 7.066], [-6.126, 7.253, 7.706], [-2.978, 7.265, 7.799], [-0.065, 1.467, 7.932], [0.045, 7.262, 7.972], [-4.589, 7.307, 8.676], [-7.577, 7.321, 8.835], [-1.517, 7.258, 8.929], [-4.58, 4.325, 8.909], [-4.605, 10.192, 8.928], [-1.493, 4.277, 8.976], [1.532, 4.366, 9.049], [-1.511, 1.436, 9.092], [-3.054, 4.36, 9.931], [-6.102, 4.39, 9.944], [-6.052, 10.186, 10.055], [-0.007, 4.32, 10.073], [-4.559, 7.211, 10.536], [-3.185, 8.553, 10.721], [-7.526, 7.255, 10.743], [-3.175, 5.954, 10.807], [-6.051, 6.034, 10.794], [-1.7, 7.259, 10.893], [-3.08, 2.842, 11.002], [0.176, 2.724, 10.989], [-5.984, 8.583, 11.089], [-0.274, 5.787, 11.172], [-8.931, 5.897, 11.119], [-1.38, 1.554, 11.209], [-3.392, 2.981, 12.974], [-5.212, 8.657, 13.072], [-0.687, 5.87, 13.14], [-2.436, 7.635, 13.373], [-8.657, 5.724, 13.382], [-1.508, 1.389, 13.709], [-6.499, 4.422, 13.91], [-6.734, 7.099, 14.202], [-2.078, 4.22, 14.559], [-4.312, 5.616, 14.421], [0.348, 2.908, 14.387], [-6.424, 9.667, 15.099], [0.401, 5.266, 15.353], [-4.209, 7.997, 15.407], [-1.873, 6.68, 15.832], [-4.789, 3.65, 16.087], [-0.155, 0.59, 16.098], [-2.648, 1.89, 16.288], [-7.256, 4.728, 16.359], [-0.612, 3.258, 16.935], [-5.212, 6.217, 17.128], [-2.826, 4.684, 17.13], [-7.301, 7.686, 16.76], [-3.068, 7.66, 17.829], [1.491, 4.799, 17.668], [-0.92, 5.803, 18.315], [-5.487, 8.859, 17.942], [-3.761, 2.794, 18.693], [-8.352, 5.717, 18.754], [-1.499, 1.353, 18.716], [-6.057, 4.254, 18.724], [-3.591, 5.463, 19.499], [0.962, 2.706, 19.134], [-1.451, 3.711, 19.774], [-6.005, 6.657, 19.618], [0.666, 5.256, 20.507], [-3.869, 8.102, 20.318], [-1.773, 6.638, 20.678], [-6.243, 9.635, 20.316], [-4.857, 3.786, 21.088], [-0.34, 0.815, 21.153], [-2.842, 2.113, 21.348], [-7.318, 4.865, 21.361]]}}, {"contact_face": "(110)", "contact_strains_percent": [5.8, 2.4], "area_angstrom2": 70.6, "formula": "Ga95O102Pt39", "electron_barrier_eV": 0.64, "hole_barrier_eV": 3.55, "interface_energy_J_per_m2": 1.24, "rough_electron_barriers_at_the_semiconductors_upper_and_lower_faces_from_the_field_in_its_middle_eV": [0.36, 0.91], "k_mesh": [6, 2, 1], "largest_force_eV_per_angstrom": 0.194, "relaxation_settled": true, "thickest_mixed_layer_angstrom": 0.0, "contact_atoms": 66, "contact_atoms_over_3.6_angstrom_from_the_semiconductors": 45, "structure_from_the_learned_potential": {"lattice_angstrom": [[0.0, 5.808, 0.0], [-12.153, 0.0, 0.0], [1.033, -1.509, 40.981]], "species": ["Ga", "Ga", "Ga", "Pt", "Pt", "Pt", "Ga", "Ga", "Pt", "Ga", "Pt", "Pt", "Pt", "Pt", "Pt", "Ga", "Ga", "Ga", "Ga", "Ga", "Ga", "Ga", "O", "O", "O", "O", "O", "O", "O", "O", "O", "O", "O", "Ga", "O", "O", "O", "Ga", "Ga", "Ga", "Ga", "Ga", "Ga", "Ga", "O", "O", "O", "O", "O", "O", "O", "O", "Ga", "Ga", "Ga", "Ga", "Ga", "Ga", "Ga", "Ga", "O", "O", "O", "O", "O", "O", "O", "O", "O", "O", "O", "O", "O", "O", "O", "O", "Ga", "Ga", "Ga", "Ga", "Ga", "Ga", "Ga", "Ga", "O", "O", "O", "O", "O", "O", "O", "O", "Ga", "Ga", "Ga", "Ga", "Ga", "Ga", "Ga", "Ga", "O", "O", "O", "O", "O", "O", "O", "O", "O", "O", "O", "O", "O", "O", "O", "O", "Ga", "Ga", "Ga", "Ga", "Ga", "Ga", "Ga", "Ga", "O", "O", "O", "O", "O", "O", "O", "O", "Ga", "Ga", "Ga", "Ga", "Ga", "Ga", "Ga", "Ga", "O", "O", "O", "O", "O", "O", "O", "O", "O", "O", "O", "O", "O", "O", "O", "O", "Ga", "Ga", "Ga", "Ga", "Ga", "Ga", "Ga", "Ga", "O", "O", "O", "O", "O", "O", "O", "O", "Ga", "Ga", "Ga", "Ga", "Ga", "Ga", "Ga", "O", "O", "O", "O", "O", "O", "O", "O", "Ga", "Ga", "Ga", "Ga", "Pt", "Pt", "Pt", "Pt", "Pt", "Pt", "Ga", "Ga", "Ga", "Pt", "Pt", "Pt", "Ga", "Ga", "Ga", "Pt", "Pt", "Pt", "Pt", "Pt", "Pt", "Ga", "Ga", "Ga", "Pt", "Pt", "Pt", "Pt", "Pt", "Pt", "Ga", "Ga", "Ga", "Pt", "Pt", "Pt", "Ga", "Ga", "Ga", "Pt", "Pt", "Pt", "Pt", "Pt", "Pt"], "cartesian_positions_angstrom": [[-0.991, 5.203, -17.694], [-5.026, 5.277, -17.59], [-9.053, 5.488, -17.426], [-0.961, 2.603, -17.213], [-5.052, 2.619, -17.271], [-9.042, 2.426, -17.084], [-11.146, 1.65, -15.884], [-6.942, 1.733, -15.836], [-3.04, 4.262, -16.183], [-3.065, 1.698, -15.94], [-7.15, 4.387, -15.983], [-10.95, 4.251, -15.902], [-1.054, 0.311, -15.406], [-5.016, 0.29, -15.183], [-9.042, 0.556, -14.773], [-8.985, 3.984, -14.343], [-12.078, 4.443, -13.789], [-3.344, 4.552, -13.81], [-4.493, 1.521, -13.05], [-7.677, 1.577, -12.982], [-10.644, 1.42, -12.972], [-1.474, 1.348, -12.93], [-0.0, 2.792, -12.861], [-6.107, 2.579, -12.841], [-3.065, 2.875, -12.904], [-9.113, 2.941, -12.807], [-12.093, 0.135, -12.684], [-2.978, 0.183, -12.703], [-7.691, 1.512, -11.063], [-10.561, 1.619, -11.04], [-4.553, 1.609, -11.043], [-1.506, 1.674, -10.995], [-4.568, 4.254, -10.963], [-6.059, 3.024, -10.905], [-7.58, 4.223, -10.909], [-1.517, 4.249, -10.896], [-10.638, 4.251, -10.883], [-9.12, 3.075, -10.8], [-3.04, 3.063, -10.832], [-0.01, 3.071, -10.792], [-1.522, 0.059, -10.023], [-4.543, 0.039, -10.028], [-10.64, 0.056, -9.992], [-7.596, -0.003, -9.968], [-0.008, 0.104, -8.991], [-3.037, 0.085, -8.998], [-6.059, 0.082, -8.995], [-9.122, 0.063, -8.971], [-6.081, 2.868, -8.956], [-9.114, 2.872, -8.896], [-3.044, 2.889, -8.915], [-12.143, 2.884, -8.89], [-4.572, 2.918, -7.879], [-7.578, 2.916, -7.868], [-1.527, 2.927, -7.856], [-10.627, 2.928, -7.832], [-3.043, 5.747, -7.045], [-0.006, 5.753, -7.037], [-6.07, 5.747, -7.039], [-9.112, 5.742, -7.028], [-7.586, 4.535, -7.014], [-4.559, 4.532, -7.013], [-1.521, 4.543, -7.004], [-10.637, 4.544, -6.987], [-4.56, 1.344, -6.888], [-7.589, 1.341, -6.884], [-1.523, 1.346, -6.883], [-10.632, 1.341, -6.874], [-3.042, 0.15, -5.063], [-0.002, 0.153, -5.057], [-9.109, 0.15, -5.058], [-6.075, 0.15, -5.06], [-3.038, 2.77, -4.931], [0.0, 2.77, -4.931], [-9.115, 2.77, -4.931], [-6.076, 2.77, -4.931], [-1.519, 1.561, -4.864], [-10.634, 1.561, -4.864], [-7.596, 1.561, -4.864], [-4.557, 1.561, -4.864], [-3.038, 4.38, -4.054], [0.0, 4.38, -4.054], [-9.115, 4.38, -4.054], [-6.076, 4.38, -4.054], [-1.519, 4.423, -3.02], [-10.634, 4.423, -3.02], [-7.596, 4.423, -3.02], [-4.557, 4.423, -3.02], [-1.519, 1.426, -2.931], [-10.634, 1.426, -2.931], [-7.596, 1.426, -2.931], [-4.557, 1.426, -2.931], [0.0, 1.469, -1.897], [-9.115, 1.469, -1.897], [-6.076, 1.469, -1.897], [-3.038, 1.469, -1.897], [-1.519, 4.288, -1.087], [-10.634, 4.288, -1.087], [-7.596, 4.288, -1.087], [-4.557, 4.288, -1.087], [0.0, 3.079, -1.02], [-9.115, 3.079, -1.02], [-6.076, 3.079, -1.02], [-3.038, 3.079, -1.02], [0.0, 5.69, -0.913], [-9.115, 5.69, -0.913], [-6.076, 5.69, -0.913], [-3.038, 5.69, -0.913], [-1.519, 4.504, 0.913], [-10.634, 4.504, 0.913], [-7.596, 4.504, 0.913], [-4.557, 4.504, 0.913], [-1.519, 1.308, 1.02], [-10.634, 1.308, 1.02], [-7.596, 1.308, 1.02], [-4.557, 1.308, 1.02], [0.0, 0.099, 1.087], [-9.115, 0.099, 1.087], [-6.076, 0.099, 1.087], [-3.038, 0.099, 1.087], [-1.519, 2.918, 1.897], [-10.634, 2.918, 1.897], [-7.596, 2.918, 1.897], [-4.557, 2.918, 1.897], [0.0, 2.961, 2.931], [-9.115, 2.961, 2.931], [-6.076, 2.961, 2.931], [-3.038, 2.961, 2.931], [0.0, 5.772, 3.02], [-9.115, 5.772, 3.02], [-6.076, 5.772, 3.02], [-3.038, 5.772, 3.02], [-10.634, 0.006, 4.054], [-7.596, 0.006, 4.054], [-4.557, 0.006, 4.054], [-1.519, 0.006, 4.054], [0.0, 2.826, 4.864], [-9.115, 2.826, 4.864], [-6.076, 2.826, 4.864], [-3.038, 2.826, 4.864], [-10.634, 1.616, 4.931], [-7.596, 1.616, 4.931], [-4.557, 1.616, 4.931], [-1.519, 1.616, 4.931], [-10.675, 4.24, 5.082], [-7.603, 4.229, 5.052], [-4.525, 4.234, 5.071], [-1.501, 4.242, 5.089], [-3.003, 3.033, 6.922], [-9.135, 3.056, 6.869], [-6.073, 3.054, 6.868], [-12.17, 3.04, 6.967], [-9.137, 5.649, 6.956], [-6.071, 5.624, 6.952], [-2.998, 5.659, 7.06], [-0.023, 5.67, 7.162], [-4.53, 4.449, 7.03], [-7.607, 4.445, 7.012], [-10.654, 4.455, 7.042], [-1.517, 4.434, 7.071], [-6.064, 1.442, 7.75], [-9.15, 1.458, 7.78], [-2.966, 1.465, 7.927], [-0.05, 1.494, 8.017], [-7.605, 1.456, 8.784], [-4.568, 1.465, 8.836], [-1.544, 1.526, 9.147], [-10.592, 1.538, 8.947], [-4.553, 4.302, 8.974], [-7.615, 4.306, 8.968], [-10.584, 4.349, 9.011], [-1.544, 4.299, 9.104], [-6.084, 4.223, 9.968], [-12.117, 4.445, 9.99], [-9.086, 4.35, 10.046], [-3.091, 4.342, 10.07], [-7.532, 1.304, 10.648], [-4.658, 1.333, 10.702], [-10.563, 1.449, 10.846], [-6.135, 2.613, 10.89], [-6.095, 0.035, 10.893], [-9.074, 0.173, 10.967], [-12.088, 0.219, 10.981], [-3.136, 0.142, 11.013], [-8.948, 2.779, 11.11], [-11.876, 2.928, 11.07], [-3.391, 2.843, 11.163], [-1.58, 1.306, 11.239], [-11.985, 3.264, 12.954], [-8.313, 2.717, 13.06], [-3.849, 2.756, 13.081], [-12.041, 5.722, 13.601], [-8.121, 0.237, 13.711], [-3.99, 0.216, 13.648], [-1.68, 1.931, 13.824], [-6.069, 2.201, 14.045], [-10.321, 2.0, 14.237], [-6.07, 4.754, 14.123], [-10.035, 4.63, 14.465], [-1.98, 4.59, 14.352], [-4.067, 3.722, 15.501], [-8.017, 3.63, 15.575], [-12.131, 3.618, 15.784], [-12.107, 0.579, 16.034], [-8.028, 0.609, 16.123], [-4.067, 0.579, 16.049], [-10.022, 4.911, 17.155], [-6.057, 4.946, 17.146], [-2.049, 4.943, 17.12], [-10.052, 1.931, 16.95], [-6.012, 2.001, 16.826], [-2.033, 1.931, 16.632], [-12.041, 3.232, 18.217], [-8.07, 3.252, 18.154], [-4.028, 3.281, 18.048], [-12.121, 0.566, 18.711], [-8.031, 0.582, 18.797], [-4.013, 0.601, 18.723], [-10.064, 2.401, 19.658], [-6.023, 2.488, 19.534], [-2.001, 2.528, 19.366], [-10.064, 5.162, 19.728], [-5.998, 5.144, 19.728], [-2.008, 5.215, 19.727], [-12.115, 4.074, 20.753], [-8.041, 4.061, 20.834], [-3.981, 3.985, 20.826], [-11.954, 1.186, 21.202], [-8.054, 1.142, 21.274], [-4.084, 1.245, 21.164], [-10.088, 5.4, 22.374], [-5.984, 5.365, 22.369], [-1.985, 5.307, 22.378], [-9.942, 2.532, 22.369], [-6.114, 2.469, 22.263], [-1.913, 2.342, 22.072]]}, "structure_relaxed_in_r2scan": {"lattice_angstrom": [[0.0, 5.808, 0.0], [-12.153, 0.0, 0.0], [1.028, -1.661, 41.075]], "species": ["Ga", "Ga", "Ga", "Pt", "Pt", "Pt", "Ga", "Ga", "Pt", "Ga", "Pt", "Pt", "Pt", "Pt", "Pt", "Ga", "Ga", "Ga", "Ga", "Ga", "Ga", "Ga", "O", "O", "O", "O", "O", "O", "O", "O", "O", "O", "O", "Ga", "O", "O", "O", "Ga", "Ga", "Ga", "Ga", "Ga", "Ga", "Ga", "O", "O", "O", "O", "O", "O", "O", "O", "Ga", "Ga", "Ga", "Ga", "Ga", "Ga", "Ga", "Ga", "O", "O", "O", "O", "O", "O", "O", "O", "O", "O", "O", "O", "O", "O", "O", "O", "Ga", "Ga", "Ga", "Ga", "Ga", "Ga", "Ga", "Ga", "O", "O", "O", "O", "O", "O", "O", "O", "Ga", "Ga", "Ga", "Ga", "Ga", "Ga", "Ga", "Ga", "O", "O", "O", "O", "O", "O", "O", "O", "O", "O", "O", "O", "O", "O", "O", "O", "Ga", "Ga", "Ga", "Ga", "Ga", "Ga", "Ga", "Ga", "O", "O", "O", "O", "O", "O", "O", "O", "Ga", "Ga", "Ga", "Ga", "Ga", "Ga", "Ga", "Ga", "O", "O", "O", "O", "O", "O", "O", "O", "O", "O", "O", "O", "O", "O", "O", "O", "Ga", "Ga", "Ga", "Ga", "Ga", "Ga", "Ga", "Ga", "O", "O", "O", "O", "O", "O", "O", "O", "Ga", "Ga", "Ga", "Ga", "Ga", "Ga", "Ga", "O", "O", "O", "O", "O", "O", "O", "O", "Ga", "Ga", "Ga", "Ga", "Pt", "Pt", "Pt", "Pt", "Pt", "Pt", "Ga", "Ga", "Ga", "Pt", "Pt", "Pt", "Ga", "Ga", "Ga", "Pt", "Pt", "Pt", "Pt", "Pt", "Pt", "Ga", "Ga", "Ga", "Pt", "Pt", "Pt", "Pt", "Pt", "Pt", "Ga", "Ga", "Ga", "Pt", "Pt", "Pt", "Ga", "Ga", "Ga", "Pt", "Pt", "Pt", "Pt", "Pt", "Pt"], "cartesian_positions_angstrom": [[-0.99, 5.151, -17.669], [-5.07, 5.215, -17.591], [-9.049, 5.498, -17.407], [-1.011, 2.568, -17.237], [-5.065, 2.582, -17.259], [-9.117, 2.34, -17.066], [-11.219, 1.653, -15.843], [-6.977, 1.727, -15.843], [-3.054, 4.281, -16.207], [-3.082, 1.724, -15.911], [-7.174, 4.37, -16.012], [-10.98, 4.232, -15.881], [-1.1, 0.301, -15.353], [-5.048, 0.302, -15.189], [-9.074, 0.575, -14.733], [-8.994, 4.018, -14.315], [-12.088, 4.438, -13.763], [-3.384, 4.577, -13.827], [-4.481, 1.522, -13.058], [-7.691, 1.575, -12.969], [-10.649, 1.37, -12.939], [-1.442, 1.273, -12.956], [0.014, 2.772, -12.82], [-6.104, 2.545, -12.794], [-3.11, 2.914, -12.884], [-9.075, 2.976, -12.781], [-12.069, 0.076, -12.572], [-3.007, 0.184, -12.671], [-7.684, 1.518, -11.02], [-10.552, 1.618, -11.002], [-4.554, 1.622, -10.994], [-1.516, 1.664, -10.994], [-4.58, 4.252, -10.908], [-6.057, 3.016, -10.888], [-7.573, 4.218, -10.854], [-1.522, 4.232, -10.854], [-10.63, 4.229, -10.826], [-9.11, 3.066, -10.792], [-3.046, 3.054, -10.854], [-0.012, 3.053, -10.805], [-1.527, 0.057, -10.034], [-4.545, 0.045, -10.012], [-10.646, 0.047, -9.985], [-7.599, 0.002, -9.947], [-0.016, 0.096, -8.973], [-3.032, 0.078, -8.975], [-6.062, 0.083, -8.96], [-9.129, 0.057, -8.94], [-6.082, 2.869, -8.915], [-9.108, 2.878, -8.865], [-3.042, 2.896, -8.901], [-12.144, 2.881, -8.878], [-4.564, 2.923, -7.876], [-7.578, 2.922, -7.852], [-1.527, 2.93, -7.863], [-10.63, 2.93, -7.837], [-3.038, 5.745, -7.045], [-0.007, 5.752, -7.039], [-6.068, 5.746, -7.032], [-9.116, 5.739, -7.021], [-7.588, 4.535, -6.971], [-4.556, 4.53, -6.979], [-1.519, 4.538, -6.974], [-10.642, 4.54, -6.959], [-4.556, 1.343, -6.866], [-7.592, 1.338, -6.858], [-1.522, 1.345, -6.864], [-10.634, 1.34, -6.856], [-3.04, 0.158, -5.037], [-0.003, 0.161, -5.031], [-9.113, 0.16, -5.029], [-6.074, 0.16, -5.03], [-3.038, 2.77, -4.931], [0.0, 2.77, -4.931], [-9.115, 2.77, -4.931], [-6.076, 2.77, -4.931], [-1.519, 1.561, -4.864], [-10.634, 1.561, -4.864], [-7.596, 1.561, -4.864], [-4.557, 1.561, -4.864], [-3.038, 4.38, -4.054], [0.0, 4.38, -4.054], [-9.115, 4.38, -4.054], [-6.076, 4.38, -4.054], [-1.519, 4.423, -3.02], [-10.634, 4.423, -3.02], [-7.596, 4.423, -3.02], [-4.557, 4.423, -3.02], [-1.519, 1.426, -2.931], [-10.634, 1.426, -2.931], [-7.596, 1.426, -2.931], [-4.557, 1.426, -2.931], [0.0, 1.469, -1.897], [-9.115, 1.469, -1.897], [-6.076, 1.469, -1.897], [-3.038, 1.469, -1.897], [-1.519, 4.288, -1.087], [-10.634, 4.288, -1.087], [-7.596, 4.288, -1.087], [-4.557, 4.288, -1.087], [0.0, 3.079, -1.02], [-9.115, 3.079, -1.02], [-6.076, 3.079, -1.02], [-3.038, 3.079, -1.02], [0.0, 5.69, -0.913], [-9.115, 5.69, -0.913], [-6.076, 5.69, -0.913], [-3.038, 5.69, -0.913], [-1.519, 4.504, 0.913], [-10.634, 4.504, 0.913], [-7.596, 4.504, 0.913], [-4.557, 4.504, 0.913], [-1.519, 1.308, 1.02], [-10.634, 1.308, 1.02], [-7.596, 1.308, 1.02], [-4.557, 1.308, 1.02], [0.0, 0.099, 1.087], [-9.115, 0.099, 1.087], [-6.076, 0.099, 1.087], [-3.038, 0.099, 1.087], [-1.519, 2.918, 1.897], [-10.634, 2.918, 1.897], [-7.596, 2.918, 1.897], [-4.557, 2.918, 1.897], [0.0, 2.961, 2.931], [-9.115, 2.961, 2.931], [-6.076, 2.961, 2.931], [-3.038, 2.961, 2.931], [0.0, 5.772, 3.02], [-9.115, 5.772, 3.02], [-6.076, 5.772, 3.02], [-3.038, 5.772, 3.02], [-10.634, 0.006, 4.054], [-7.596, 0.006, 4.054], [-4.557, 0.006, 4.054], [-1.519, 0.006, 4.054], [0.0, 2.826, 4.864], [-9.115, 2.826, 4.864], [-6.076, 2.826, 4.864], [-3.038, 2.826, 4.864], [-10.634, 1.616, 4.931], [-7.596, 1.616, 4.931], [-4.557, 1.616, 4.931], [-1.519, 1.616, 4.931], [-10.662, 4.23, 5.045], [-7.603, 4.222, 5.026], [-4.538, 4.225, 5.036], [-1.505, 4.232, 5.052], [-3.015, 3.039, 6.881], [-9.133, 3.055, 6.846], [-6.077, 3.05, 6.846], [-12.159, 3.047, 6.913], [-9.138, 5.648, 6.917], [-6.07, 5.624, 6.921], [-3.004, 5.646, 6.996], [-0.018, 5.663, 7.082], [-4.53, 4.444, 7.028], [-7.607, 4.447, 7.016], [-10.653, 4.451, 7.04], [-1.515, 4.429, 7.076], [-6.066, 1.437, 7.751], [-9.157, 1.449, 7.769], [-2.968, 1.45, 7.888], [-0.054, 1.483, 7.968], [-7.612, 1.444, 8.753], [-4.559, 1.454, 8.802], [-1.54, 1.523, 9.025], [-10.609, 1.547, 8.902], [-4.546, 4.308, 8.951], [-7.621, 4.312, 8.946], [-10.594, 4.372, 8.989], [-1.531, 4.32, 9.101], [-6.082, 4.244, 9.96], [-12.109, 4.467, 10.021], [-9.092, 4.351, 10.044], [-3.091, 4.334, 10.079], [-7.543, 1.322, 10.632], [-4.653, 1.358, 10.678], [-10.564, 1.486, 10.804], [-6.144, 2.618, 10.821], [-6.095, 0.061, 10.847], [-9.093, 0.195, 10.909], [-12.086, 0.262, 10.983], [-3.135, 0.153, 10.989], [-8.951, 2.772, 11.092], [-11.781, 3.005, 11.141], [-3.461, 2.878, 11.201], [-1.587, 1.16, 11.508], [-11.958, 3.218, 13.038], [-8.325, 2.624, 13.124], [-3.897, 2.731, 13.121], [-12.056, 5.699, 13.742], [-8.126, 0.166, 13.814], [-4.012, 0.178, 13.745], [-1.715, 1.927, 13.894], [-6.085, 2.135, 14.123], [-10.314, 1.955, 14.338], [-6.075, 4.684, 14.151], [-10.043, 4.579, 14.584], [-1.988, 4.56, 14.448], [-4.076, 3.71, 15.533], [-7.987, 3.623, 15.628], [-12.144, 3.607, 15.846], [-12.131, 0.489, 16.208], [-8.004, 0.476, 16.257], [-4.07, 0.466, 16.187], [-9.995, 4.749, 17.297], [-6.031, 4.82, 17.299], [-2.068, 4.856, 17.27], [-10.058, 1.777, 17.015], [-6.015, 1.918, 16.862], [-2.055, 1.887, 16.642], [-12.054, 3.094, 18.274], [-8.066, 3.118, 18.221], [-4.017, 3.152, 18.094], [-12.128, 0.391, 18.854], [-8.023, 0.462, 18.898], [-4.005, 0.485, 18.849], [-10.065, 2.295, 19.732], [-6.009, 2.407, 19.6], [-2.003, 2.425, 19.429], [-10.087, 5.007, 19.826], [-5.984, 5.033, 19.838], [-2.013, 5.104, 19.897], [-12.144, 3.897, 20.877], [-8.04, 4.024, 20.921], [-3.977, 3.879, 20.946], [-11.902, 1.158, 21.305], [-8.1, 0.922, 21.401], [-4.171, 1.129, 21.289], [-10.173, 5.285, 22.422], [-5.988, 5.199, 22.485], [-1.993, 5.064, 22.566], [-9.862, 2.453, 22.476], [-6.205, 2.296, 22.323], [-1.963, 2.096, 22.121]]}}, {"contact_face": "(110)", "contact_strains_percent": [5.8, 2.4], "area_angstrom2": 70.6, "formula": "Ga91O96Pt39", "electron_barrier_eV": 0.67, "hole_barrier_eV": 3.52, "interface_energy_J_per_m2": 1.33, "rough_electron_barriers_at_the_semiconductors_upper_and_lower_faces_from_the_field_in_its_middle_eV": [0.53, 0.81], "k_mesh": [6, 2, 1], "largest_force_eV_per_angstrom": 0.091, "relaxation_settled": true, "thickest_mixed_layer_angstrom": 0.0, "contact_atoms": 66, "contact_atoms_over_3.6_angstrom_from_the_semiconductors": 47, "structure_from_the_learned_potential": {"lattice_angstrom": [[0.0, 5.808, 0.0], [-12.153, 0.0, 0.0], [-3.42, 0.466, 39.403]], "species": ["Ga", "Ga", "Ga", "Pt", "Pt", "Pt", "Ga", "Ga", "Ga", "Pt", "Pt", "Pt", "Pt", "Pt", "Pt", "Ga", "Ga", "Ga", "Ga", "O", "O", "O", "O", "O", "O", "O", "O", "Ga", "Ga", "Ga", "Ga", "Ga", "Ga", "Ga", "O", "O", "O", "O", "O", "O", "O", "O", "Ga", "Ga", "Ga", "Ga", "Ga", "Ga", "Ga", "Ga", "O", "O", "O", "O", "O", "O", "O", "O", "O", "O", "O", "O", "O", "O", "O", "O", "Ga", "Ga", "Ga", "Ga", "Ga", "Ga", "Ga", "Ga", "O", "O", "O", "O", "O", "O", "O", "O", "Ga", "Ga", "Ga", "Ga", "Ga", "Ga", "Ga", "Ga", "O", "O", "O", "O", "O", "O", "O", "O", "O", "O", "O", "O", "O", "O", "O", "O", "Ga", "Ga", "Ga", "Ga", "Ga", "Ga", "Ga", "Ga", "O", "O", "O", "O", "O", "O", "O", "O", "Ga", "Ga", "Ga", "Ga", "Ga", "Ga", "Ga", "Ga", "O", "O", "O", "O", "O", "O", "O", "O", "O", "O", "O", "O", "O", "O", "O", "Ga", "Ga", "O", "Ga", "Ga", "Ga", "Ga", "Ga", "Ga", "O", "O", "O", "O", "O", "O", "O", "O", "Ga", "Ga", "Ga", "Ga", "Ga", "Ga", "O", "O", "O", "O", "O", "O", "O", "O", "Ga", "Ga", "Ga", "Ga", "Ga", "Pt", "Pt", "Pt", "Pt", "Pt", "Pt", "Ga", "Ga", "Ga", "Pt", "Pt", "Pt", "Ga", "Ga", "Ga", "Pt", "Pt", "Pt", "Pt", "Pt", "Pt", "Ga", "Ga", "Ga", "Pt", "Pt", "Pt", "Ga", "Ga", "Ga", "Pt", "Pt", "Pt", "Pt", "Pt", "Pt", "Ga", "Ga", "Ga", "Pt", "Pt", "Pt", "Pt", "Pt", "Pt"], "cartesian_positions_angstrom": [[-3.605, 4.39, -16.224], [-7.744, 4.554, -16.265], [-11.812, 4.474, -16.204], [-7.709, 1.488, -15.964], [-11.804, 1.575, -15.698], [-3.614, 1.609, -15.604], [-5.686, 2.56, -14.566], [-9.804, 2.598, -14.584], [-1.605, 2.678, -14.24], [-9.607, 0.026, -14.46], [-1.601, 0.144, -14.229], [-5.879, 0.068, -14.171], [-3.678, 4.001, -13.825], [-7.758, 3.755, -13.912], [-11.717, 3.985, -13.825], [-7.86, 1.162, -13.106], [-11.574, 0.591, -13.053], [-3.723, 0.672, -13.047], [-5.994, 4.298, -12.193], [-11.066, 1.266, -11.329], [-4.156, 1.405, -11.331], [-8.025, 1.616, -11.242], [-4.504, 4.278, -11.033], [-7.546, 4.529, -11.029], [-1.535, 1.663, -11.002], [-10.574, 4.014, -10.966], [-1.499, 4.194, -10.966], [-0.039, 2.856, -10.776], [-3.033, 2.935, -10.774], [-8.854, 3.221, -10.706], [-10.684, 5.712, -10.086], [-1.518, 0.036, -10.078], [-4.509, 0.075, -10.024], [-7.618, 0.282, -9.981], [-9.178, 0.071, -9.055], [-6.054, 0.187, -9.064], [-0.008, -0.015, -9.02], [-3.01, 0.042, -9.0], [-9.06, 2.883, -8.887], [-12.128, 2.832, -8.882], [-6.099, 2.924, -8.91], [-3.07, 2.882, -8.895], [-4.632, 2.942, -7.879], [-1.533, 2.912, -7.854], [-10.603, 2.918, -7.839], [-7.512, 2.968, -7.817], [-0.009, 5.73, -7.048], [-6.063, -0.017, -7.045], [-9.124, -0.036, -7.034], [-3.041, 5.744, -7.034], [-7.6, 4.607, -7.016], [-10.623, 4.541, -7.019], [-4.566, 4.568, -7.017], [-1.52, 4.521, -6.999], [-10.627, 1.334, -6.894], [-1.511, 1.326, -6.898], [-7.615, 1.354, -6.887], [-4.548, 1.352, -6.882], [-3.029, 0.152, -5.06], [0.005, 0.148, -5.071], [-9.124, 0.156, -5.054], [-6.078, 0.158, -5.054], [-3.038, 2.77, -4.931], [0.0, 2.77, -4.931], [-9.115, 2.77, -4.931], [-6.076, 2.77, -4.931], [-1.519, 1.561, -4.864], [-10.634, 1.561, -4.864], [-7.596, 1.561, -4.864], [-4.557, 1.561, -4.864], [-3.038, 4.38, -4.054], [0.0, 4.38, -4.054], [-9.115, 4.38, -4.054], [-6.076, 4.38, -4.054], [-1.519, 4.423, -3.02], [-10.634, 4.423, -3.02], [-7.596, 4.423, -3.02], [-4.557, 4.423, -3.02], [-1.519, 1.426, -2.931], [-10.634, 1.426, -2.931], [-7.596, 1.426, -2.931], [-4.557, 1.426, -2.931], [0.0, 1.469, -1.897], [-9.115, 1.469, -1.897], [-6.076, 1.469, -1.897], [-3.038, 1.469, -1.897], [-1.519, 4.288, -1.087], [-10.634, 4.288, -1.087], [-7.596, 4.288, -1.087], [-4.557, 4.288, -1.087], [0.0, 3.079, -1.02], [-9.115, 3.079, -1.02], [-6.076, 3.079, -1.02], [-3.038, 3.079, -1.02], [0.0, 5.69, -0.913], [-9.115, 5.69, -0.913], [-6.076, 5.69, -0.913], [-3.038, 5.69, -0.913], [-1.519, 4.504, 0.913], [-10.634, 4.504, 0.913], [-7.596, 4.504, 0.913], [-4.557, 4.504, 0.913], [-1.519, 1.308, 1.02], [-10.634, 1.308, 1.02], [-7.596, 1.308, 1.02], [-4.557, 1.308, 1.02], [0.0, 0.099, 1.087], [-9.115, 0.099, 1.087], [-6.076, 0.099, 1.087], [-3.038, 0.099, 1.087], [-1.519, 2.918, 1.897], [-10.634, 2.918, 1.897], [-7.596, 2.918, 1.897], [-4.557, 2.918, 1.897], [0.0, 2.961, 2.931], [-9.115, 2.961, 2.931], [-6.076, 2.961, 2.931], [-3.038, 2.961, 2.931], [0.0, 5.772, 3.02], [-9.115, 5.772, 3.02], [-6.076, 5.772, 3.02], [-3.038, 5.772, 3.02], [-10.634, 0.006, 4.054], [-7.596, 0.006, 4.054], [-4.557, 0.006, 4.054], [-1.519, 0.006, 4.054], [0.0, 2.826, 4.864], [-9.115, 2.826, 4.864], [-6.076, 2.826, 4.864], [-3.038, 2.826, 4.864], [-10.634, 1.616, 4.931], [-7.596, 1.616, 4.931], [-4.557, 1.616, 4.931], [-1.519, 1.616, 4.931], [-10.661, 4.234, 5.058], [-7.571, 4.233, 5.055], [-4.518, 4.236, 5.082], [-1.555, 4.236, 5.083], [-9.114, 3.082, 6.849], [-6.042, 3.048, 6.892], [-0.037, 3.047, 6.9], [-9.115, 5.648, 6.942], [-3.036, 3.008, 7.01], [-6.038, 5.666, 6.986], [-0.042, 5.667, 6.998], [-7.572, 4.469, 7.007], [-10.661, 4.47, 7.008], [-3.037, 5.662, 7.14], [-4.543, 4.439, 7.052], [-1.535, 4.437, 7.056], [-9.114, 1.474, 7.728], [-0.078, 1.466, 7.87], [-5.998, 1.465, 7.856], [-3.034, 1.448, 8.074], [-10.632, 1.503, 8.786], [-7.592, 1.505, 8.782], [-7.583, 4.359, 8.95], [-10.641, 4.357, 8.948], [-4.606, 4.322, 9.037], [-1.478, 4.332, 9.052], [-1.476, 1.449, 9.114], [-4.602, 1.448, 9.096], [-9.113, 4.492, 9.938], [-3.046, 4.281, 9.969], [-6.12, 4.362, 10.041], [-12.104, 4.368, 10.04], [-10.545, 1.604, 10.644], [-7.678, 1.607, 10.641], [-9.104, 0.303, 10.833], [-9.113, 2.884, 10.888], [-6.173, 2.77, 11.015], [-12.049, 2.777, 11.012], [-3.048, 2.739, 11.018], [-3.086, 5.839, 10.997], [-6.335, 0.1, 11.096], [-11.858, 0.092, 11.098], [-1.451, 1.552, 11.151], [-4.629, 1.522, 11.122], [-3.053, 5.479, 12.869], [-6.923, 0.158, 13.011], [-11.294, 0.158, 13.007], [-3.052, 3.062, 13.52], [-7.058, 2.732, 13.57], [-11.167, 2.739, 13.535], [-4.818, 1.011, 13.899], [-1.27, 1.022, 13.831], [-9.106, 0.753, 14.036], [-9.106, 4.008, 14.046], [-5.101, 4.159, 14.324], [-0.98, 4.16, 14.3], [-11.085, 5.065, 15.468], [-7.126, 5.083, 15.5], [-3.025, 5.285, 15.634], [-3.028, 2.318, 15.898], [-11.038, 2.318, 15.912], [-7.152, 2.335, 15.959], [-5.043, 3.835, 16.984], [-9.112, 3.791, 17.03], [-1.013, 3.83, 16.952], [-5.138, 1.003, 16.734], [-9.104, 0.899, 16.862], [-0.907, 1.012, 16.64], [-3.117, 5.53, 18.09], [-7.075, 5.524, 18.055], [-11.099, 5.483, 18.025], [-3.008, 2.395, 18.542], [-7.061, 2.394, 18.584], [-11.194, 2.398, 18.535], [-5.061, 3.57, 19.586], [-9.12, 3.518, 19.591], [-1.024, 3.632, 19.544], [-5.047, 0.675, 19.542], [-9.139, 0.762, 19.654], [-1.018, 0.5, 19.366], [-3.066, 4.749, 20.607], [-7.106, 4.783, 20.534], [-11.104, 4.734, 20.58], [-3.076, 1.775, 21.08], [-7.087, 1.73, 21.151], [-11.214, 1.629, 20.98], [-5.074, 3.375, 22.186], [-9.061, 3.398, 22.202], [-1.033, 3.385, 22.137], [-5.09, 0.48, 22.313], [-8.99, 0.434, 22.402], [-1.122, 0.464, 22.143]]}, "structure_relaxed_in_r2scan": {"lattice_angstrom": [[0.0, 5.808, 0.0], [-12.153, 0.0, 0.0], [-3.447, 0.738, 39.414]], "species": ["Ga", "Ga", "Ga", "Pt", "Pt", "Pt", "Ga", "Ga", "Ga", "Pt", "Pt", "Pt", "Pt", "Pt", "Pt", "Ga", "Ga", "Ga", "Ga", "O", "O", "O", "O", "O", "O", "O", "O", "Ga", "Ga", "Ga", "Ga", "Ga", "Ga", "Ga", "O", "O", "O", "O", "O", "O", "O", "O", "Ga", "Ga", "Ga", "Ga", "Ga", "Ga", "Ga", "Ga", "O", "O", "O", "O", "O", "O", "O", "O", "O", "O", "O", "O", "O", "O", "O", "O", "Ga", "Ga", "Ga", "Ga", "Ga", "Ga", "Ga", "Ga", "O", "O", "O", "O", "O", "O", "O", "O", "Ga", "Ga", "Ga", "Ga", "Ga", "Ga", "Ga", "Ga", "O", "O", "O", "O", "O", "O", "O", "O", "O", "O", "O", "O", "O", "O", "O", "O", "Ga", "Ga", "Ga", "Ga", "Ga", "Ga", "Ga", "Ga", "O", "O", "O", "O", "O", "O", "O", "O", "Ga", "Ga", "Ga", "Ga", "Ga", "Ga", "Ga", "Ga", "O", "O", "O", "O", "O", "O", "O", "O", "O", "O", "O", "O", "O", "O", "O", "Ga", "Ga", "O", "Ga", "Ga", "Ga", "Ga", "Ga", "Ga", "O", "O", "O", "O", "O", "O", "O", "O", "Ga", "Ga", "Ga", "Ga", "Ga", "Ga", "O", "O", "O", "O", "O", "O", "O", "O", "Ga", "Ga", "Ga", "Ga", "Ga", "Pt", "Pt", "Pt", "Pt", "Pt", "Pt", "Ga", "Ga", "Ga", "Pt", "Pt", "Pt", "Ga", "Ga", "Ga", "Pt", "Pt", "Pt", "Pt", "Pt", "Pt", "Ga", "Ga", "Ga", "Pt", "Pt", "Pt", "Ga", "Ga", "Ga", "Pt", "Pt", "Pt", "Pt", "Pt", "Pt", "Ga", "Ga", "Ga", "Pt", "Pt", "Pt", "Pt", "Pt", "Pt"], "cartesian_positions_angstrom": [[-3.589, 4.268, -16.278], [-7.726, 4.481, -16.345], [-11.835, 4.249, -16.301], [-7.7, 1.406, -15.976], [-11.815, 1.626, -15.634], [-3.596, 1.681, -15.511], [-5.698, 2.587, -14.568], [-9.767, 2.579, -14.619], [-1.592, 2.655, -14.171], [-9.581, -0.021, -14.484], [-1.584, 0.128, -14.2], [-5.866, 0.065, -14.126], [-3.639, 4.017, -13.824], [-7.755, 3.734, -13.895], [-11.708, 3.971, -13.855], [-7.861, 1.165, -13.112], [-11.53, 0.547, -13.07], [-3.718, 0.672, -13.038], [-6.022, 4.306, -12.181], [-11.088, 1.251, -11.326], [-4.136, 1.407, -11.313], [-8.062, 1.597, -11.227], [-4.506, 4.269, -11.011], [-7.551, 4.514, -10.963], [-1.54, 1.678, -10.91], [-10.583, 4.001, -10.898], [-1.501, 4.182, -10.889], [-0.042, 2.853, -10.755], [-3.04, 2.943, -10.752], [-8.863, 3.213, -10.717], [-10.689, 5.714, -10.081], [-1.524, 0.033, -10.059], [-4.516, 0.073, -10.034], [-7.629, 0.278, -9.973], [-9.188, 0.09, -9.021], [-6.058, 0.204, -9.04], [-0.007, -0.015, -8.989], [-3.028, 0.041, -8.975], [-9.056, 2.899, -8.868], [-12.121, 2.832, -8.848], [-6.09, 2.934, -8.875], [-3.075, 2.889, -8.858], [-4.624, 2.949, -7.857], [-1.529, 2.916, -7.853], [-10.594, 2.925, -7.836], [-7.518, 2.974, -7.814], [-0.008, 5.729, -7.05], [-6.065, -0.016, -7.055], [-9.128, -0.034, -7.041], [-3.041, 5.743, -7.039], [-7.602, 4.607, -6.984], [-10.622, 4.538, -6.974], [-4.569, 4.569, -6.967], [-1.521, 4.519, -6.964], [-10.625, 1.338, -6.866], [-1.514, 1.327, -6.872], [-7.614, 1.358, -6.863], [-4.551, 1.35, -6.854], [-3.028, 0.159, -5.032], [0.003, 0.156, -5.044], [-9.123, 0.163, -5.028], [-6.081, 0.166, -5.028], [-3.038, 2.77, -4.931], [0.0, 2.77, -4.931], [-9.115, 2.77, -4.931], [-6.076, 2.77, -4.931], [-1.519, 1.561, -4.864], [-10.634, 1.561, -4.864], [-7.596, 1.561, -4.864], [-4.557, 1.561, -4.864], [-3.038, 4.38, -4.054], [0.0, 4.38, -4.054], [-9.115, 4.38, -4.054], [-6.076, 4.38, -4.054], [-1.519, 4.423, -3.02], [-10.634, 4.423, -3.02], [-7.596, 4.423, -3.02], [-4.557, 4.423, -3.02], [-1.519, 1.426, -2.931], [-10.634, 1.426, -2.931], [-7.596, 1.426, -2.931], [-4.557, 1.426, -2.931], [0.0, 1.469, -1.897], [-9.115, 1.469, -1.897], [-6.076, 1.469, -1.897], [-3.038, 1.469, -1.897], [-1.519, 4.288, -1.087], [-10.634, 4.288, -1.087], [-7.596, 4.288, -1.087], [-4.557, 4.288, -1.087], [0.0, 3.079, -1.02], [-9.115, 3.079, -1.02], [-6.076, 3.079, -1.02], [-3.038, 3.079, -1.02], [0.0, 5.69, -0.913], [-9.115, 5.69, -0.913], [-6.076, 5.69, -0.913], [-3.038, 5.69, -0.913], [-1.519, 4.504, 0.913], [-10.634, 4.504, 0.913], [-7.596, 4.504, 0.913], [-4.557, 4.504, 0.913], [-1.519, 1.308, 1.02], [-10.634, 1.308, 1.02], [-7.596, 1.308, 1.02], [-4.557, 1.308, 1.02], [0.0, 0.099, 1.087], [-9.115, 0.099, 1.087], [-6.076, 0.099, 1.087], [-3.038, 0.099, 1.087], [-1.519, 2.918, 1.897], [-10.634, 2.918, 1.897], [-7.596, 2.918, 1.897], [-4.557, 2.918, 1.897], [0.0, 2.961, 2.931], [-9.115, 2.961, 2.931], [-6.076, 2.961, 2.931], [-3.038, 2.961, 2.931], [0.0, 5.772, 3.02], [-9.115, 5.772, 3.02], [-6.076, 5.772, 3.02], [-3.038, 5.772, 3.02], [-10.634, 0.006, 4.054], [-7.596, 0.006, 4.054], [-4.557, 0.006, 4.054], [-1.519, 0.006, 4.054], [0.0, 2.826, 4.864], [-9.115, 2.826, 4.864], [-6.076, 2.826, 4.864], [-3.038, 2.826, 4.864], [-10.634, 1.616, 4.931], [-7.596, 1.616, 4.931], [-4.557, 1.616, 4.931], [-1.519, 1.616, 4.931], [-10.66, 4.225, 5.026], [-7.575, 4.224, 5.021], [-4.522, 4.226, 5.046], [-1.547, 4.227, 5.049], [-9.114, 3.076, 6.823], [-6.045, 3.044, 6.854], [-0.036, 3.043, 6.871], [-9.113, 5.65, 6.884], [-3.032, 3.002, 6.957], [-6.04, 5.662, 6.929], [-0.04, 5.663, 6.958], [-7.571, 4.466, 7.003], [-10.657, 4.468, 7.005], [-3.034, 5.656, 7.075], [-4.543, 4.436, 7.049], [-1.533, 4.432, 7.063], [-9.113, 1.461, 7.719], [-0.082, 1.456, 7.866], [-5.994, 1.453, 7.834], [-3.03, 1.429, 8.052], [-10.631, 1.498, 8.752], [-7.585, 1.499, 8.74], [-7.578, 4.368, 8.918], [-10.636, 4.367, 8.914], [-4.605, 4.295, 8.992], [-1.492, 4.328, 9.035], [-1.484, 1.426, 9.073], [-4.594, 1.417, 9.034], [-9.108, 4.469, 9.927], [-3.063, 4.232, 9.976], [-6.114, 4.344, 10.027], [-12.1, 4.37, 10.022], [-10.536, 1.578, 10.626], [-7.661, 1.58, 10.614], [-9.088, 0.291, 10.776], [-9.1, 2.854, 10.824], [-6.157, 2.733, 10.948], [-12.037, 2.762, 10.944], [-3.057, 2.683, 11.004], [-3.184, 5.762, 11.01], [-6.325, 0.088, 11.076], [-11.817, 0.079, 11.083], [-1.424, 1.574, 11.202], [-4.636, 1.46, 11.131], [-3.056, 5.492, 12.897], [-6.924, 0.214, 13.051], [-11.272, 0.192, 13.035], [-3.049, 3.087, 13.542], [-7.06, 2.76, 13.612], [-11.142, 2.761, 13.558], [-4.802, 1.049, 13.874], [-1.268, 1.06, 13.754], [-9.105, 0.791, 14.099], [-9.098, 4.04, 14.032], [-5.104, 4.206, 14.338], [-0.979, 4.209, 14.292], [-11.056, 4.977, 15.443], [-7.165, 5.026, 15.483], [-3.038, 5.041, 15.708], [-3.033, 2.316, 15.933], [-11.061, 2.316, 15.956], [-7.172, 2.314, 16.013], [-5.16, 3.795, 17.026], [-9.106, 3.834, 17.142], [-0.927, 3.792, 17.013], [-5.118, 0.957, 16.691], [-9.132, 0.919, 16.908], [-0.95, 0.947, 16.54], [-3.086, 5.663, 18.085], [-7.068, 5.547, 18.042], [-11.153, 5.494, 18.0], [-3.03, 2.462, 18.528], [-7.087, 2.395, 18.625], [-11.146, 2.402, 18.563], [-5.086, 3.648, 19.558], [-9.118, 3.506, 19.682], [-1.005, 3.57, 19.561], [-5.024, 0.732, 19.593], [-9.139, 0.783, 19.718], [-1.008, 0.589, 19.383], [-3.035, 4.729, 20.522], [-7.115, 4.821, 20.52], [-11.136, 4.748, 20.528], [-3.158, 1.914, 21.125], [-7.039, 1.778, 21.183], [-11.226, 1.591, 21.015], [-5.121, 3.498, 22.132], [-9.125, 3.662, 22.269], [-1.017, 3.558, 22.164], [-5.077, 0.652, 22.442], [-8.918, 0.742, 22.524], [-1.274, 0.635, 22.166]]}}], "notes_on_the_results": {"notes": ["at electron barriers under 0.31 eV the Fermi level is inside r²SCAN's own conduction band, whose electrons may hold the barrier up", "the search could add or remove atoms at the chemical potentials given, as if from a reservoir, and the interface energy includes what that gained; had the two crystals been their only source, with pure elements left over, the same cells would give 1.65 J/m², or less if those elements reacted in turn", "the valence edge is the highest level on the k-mesh, without spin–orbit coupling, so the gap and the hole barrier may be a little over this method's converged values"]}, "run_times": ["structure search with the learned potential PET-MAD, 4 runs (218 to 236 atoms): 741 to 1,380 s each on 16 vCPUs (AMD EPYC, Intel Xeon).", "r²SCAN relaxation, 4 runs (218 to 236 atoms): 444 to 1,466 s each on 16 vCPUs (AMD EPYC, Intel Xeon).", "r²SCAN single point (218 atoms): 556 s on 60 vCPUs (AMD EPYC).", "r²SCAN single point, 3 runs (218 to 236 atoms): 162 to 186 s each on 60 vCPUs (AMD EPYC, Intel Xeon)."]}